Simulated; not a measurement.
{"formula": "C16H22Cl6F2N2Sn", "space_group": "P-1", "property": "electric field gradients and quadrupole couplings", "method": {"name": "r²SCAN+rVV10", "program": "dft", "known_error": "In our tests on 74 crystals, 83 quadrupole couplings of various elements lay typically 10% from the measured ones, and within 25% four times in five, though small ones can be far off."}, "notes": ["The gradients are for atoms at rest. Vzz is the tensor's principal value of largest size. A coupling is the size of eQVzz/h, for the isotope's tabulated quadrupole moment Q (Stone, IAEA, INDC(NDS)-0833, 2021). A site's number counts its element's sites in the structure's order.", "Spin–orbit coupling is left out, which can move the gradients at and beside Sn. In our tests it moved some heavy elements' by next to nothing, and Bi's in Bi₂Se₃ by over half.", "Our tests had no ²H, and no ¹⁴N in a molecule. Where water or a CH₃, NH₃ or NH₄ group turns, a measured coupling is an average, and can be far smaller.", "The remaining notes are on the crystal's structure and ground state.", "In a crystal of molecules, the gap in r²SCAN+rVV10 was typically 35 to 45% narrower than by G₀W₀ in our tests."], "caution": "Some of these results are doubtful; see the notes after them.", "structure": {"cell": {"a": 7.163, "b": 7.92, "c": 10.638, "alpha": 89.31, "beta": 95.04, "gamma": 113.44}, "sites": [["N", "2i", 0.3795, 0.802, 0.1914], ["H", "2i", 0.0446, 0.5883, 0.7043], ["H", "2i", 0.1545, 0.9247, 0.3786], ["H", "2i", 0.2804, 0.5254, 0.2454], ["H", "2i", 0.2362, 0.558, 0.081], ["H", "2i", 0.2407, 0.8137, 0.1857], ["H", "2i", 0.3491, 0.5225, 0.6754], ["H", "2i", 0.3659, 0.1462, 0.6781], ["H", "2i", 0.4881, 0.6009, 0.1484], ["H", "2i", 0.4643, -0.027, 0.6866], ["H", "2i", 0.4416, 0.3408, 0.5028], ["H", "2i", 0.4594, 0.8844, 0.1224], ["Sn", "1a", 0, 0, 0], ["C", "2i", 0.086, 0.7569, 0.5413], ["C", "2i", 0.1353, 0.6439, 0.626], ["C", "2i", 0.1984, 0.8348, 0.441], ["C", "2i", 0.3065, 0.6087, 0.609], ["C", "2i", 0.3433, 0.6072, 0.1647], ["C", "2i", 0.3685, 0.7958, 0.424], ["C", "2i", 0.4226, 0.684, 0.5086], ["C", "2i", 0.4947, 0.879, 0.3167], ["Cl", "2i", 0.105, 0.2617, 0.855], ["Cl", "2i", 0.2162, 0.8694, 0.9073], ["Cl", "2i", 0.2858, 0.1715, 0.1523], ["F", "2i", 0.0787, 0.2059, 0.4423]], "relaxed_in": "r²SCAN+rVV10", "starting_structure": "a measured one from the Crystallography Open Database"}, "values": {"sites": {"N": {"Vzz_1e21_V_per_m2": 1.78, "asymmetry": 0.75, "isotope": "14N", "quadrupole_coupling_size_MHz": 0.88, "highest_NQR_line_MHz": 0.825}, "H1": {"Vzz_1e21_V_per_m2": 2.93, "asymmetry": 0.07, "isotope": "2H", "quadrupole_coupling_size_MHz": 0.203, "highest_NQR_line_MHz": 0.155}, "H2": {"Vzz_1e21_V_per_m2": 2.8, "asymmetry": 0.08, "isotope": "2H", "quadrupole_coupling_size_MHz": 0.193, "highest_NQR_line_MHz": 0.149}, "H3": {"Vzz_1e21_V_per_m2": 2.77, "asymmetry": 0.07, "isotope": "2H", "quadrupole_coupling_size_MHz": 0.192, "highest_NQR_line_MHz": 0.147}, "H4": {"Vzz_1e21_V_per_m2": 2.73, "asymmetry": 0.08, "isotope": "2H", "quadrupole_coupling_size_MHz": 0.189, "highest_NQR_line_MHz": 0.145}, "H5": {"Vzz_1e21_V_per_m2": 2.85, "asymmetry": 0.03, "isotope": "2H", "quadrupole_coupling_size_MHz": 0.197, "highest_NQR_line_MHz": 0.149}, "H6": {"Vzz_1e21_V_per_m2": 2.9, "asymmetry": 0.06, "isotope": "2H", "quadrupole_coupling_size_MHz": 0.2, "highest_NQR_line_MHz": 0.153}, "H7": {"Vzz_1e21_V_per_m2": 2.67, "asymmetry": 0.07, "isotope": "2H", "quadrupole_coupling_size_MHz": 0.184, "highest_NQR_line_MHz": 0.141}, "H8": {"Vzz_1e21_V_per_m2": 2.72, "asymmetry": 0.07, "isotope": "2H", "quadrupole_coupling_size_MHz": 0.188, "highest_NQR_line_MHz": 0.144}, "H9": {"Vzz_1e21_V_per_m2": 2.65, "asymmetry": 0.07, "isotope": "2H", "quadrupole_coupling_size_MHz": 0.183, "highest_NQR_line_MHz": 0.14}, "H10": {"Vzz_1e21_V_per_m2": 2.86, "asymmetry": 0.08, "isotope": "2H", "quadrupole_coupling_size_MHz": 0.197, "highest_NQR_line_MHz": 0.152}, "H11": {"Vzz_1e21_V_per_m2": 2.95, "asymmetry": 0.03, "isotope": "2H", "quadrupole_coupling_size_MHz": 0.204, "highest_NQR_line_MHz": 0.155}, "Sn": {"Vzz_1e21_V_per_m2": 3.42, "asymmetry": 0.96}, "C1": {"Vzz_1e21_V_per_m2": -4.43, "asymmetry": 0.8}, "C2": {"Vzz_1e21_V_per_m2": 2.45, "asymmetry": 0.21}, "C3": {"Vzz_1e21_V_per_m2": 2.26, "asymmetry": 0.13}, "C4": {"Vzz_1e21_V_per_m2": 3.05, "asymmetry": 0.08}, "C5": {"Vzz_1e21_V_per_m2": 4.15, "asymmetry": 0.06}, "C6": {"Vzz_1e21_V_per_m2": 2.31, "asymmetry": 0.59}, "C7": {"Vzz_1e21_V_per_m2": 2.67, "asymmetry": 0.12}, "C8": {"Vzz_1e21_V_per_m2": 3.92, "asymmetry": 0.3}, "Cl1": {"Vzz_1e21_V_per_m2": 15.6, "asymmetry": 0.22, "Vzz_axis": "towards a neighbouring Sn", "isotope": "35Cl", "quadrupole_coupling_size_MHz": 30.8, "highest_NQR_line_MHz": 15.5}, "Cl2": {"Vzz_1e21_V_per_m2": 16.6, "asymmetry": 0.1, "Vzz_axis": "towards a neighbouring Sn", "isotope": "35Cl", "quadrupole_coupling_size_MHz": 32.7, "highest_NQR_line_MHz": 16.4}, "Cl3": {"Vzz_1e21_V_per_m2": 18.3, "asymmetry": 0.07, "Vzz_axis": "towards a neighbouring Sn", "isotope": "35Cl", "quadrupole_coupling_size_MHz": 36.1, "highest_NQR_line_MHz": 18.1}, "F": {"Vzz_1e21_V_per_m2": 27.3, "asymmetry": 0.19}}}, "ground_state": {"method": "r²SCAN+rVV10", "program": "dft", "energy_above_hull_meV_per_atom": 136, "magnetic_order": "none"}, "notes_on_the_results": {"notes": ["By Löwdin's projections, Cl1's p orbital along the axis of Vzz holds 1.65 electrons, and the two across it 1.93 each on average; Cl2's p orbital along the axis of Vzz holds 1.63 electrons, and the two across it 1.94 each on average; Cl3's p orbital along the axis of Vzz holds 1.62 electrons, and the two across it 1.95 each on average. These counts move charge from anions to cations, so they compare only between sites with like neighbours, and to about 0.03 electron. In our tests such counts followed large changes of a gradient, but not always those of about 10%.", "Where the asymmetry is near 1, Vzz's sign and axis say little.", "The remaining notes are on the crystal's structure and ground state.", "Its volume ends 6% smaller than in the measured structure from which it began. The calculation leaves out thermal and zero-point expansion."]}, "run_times": {"this_property": ["r²SCAN+rVV10 single point with electric field gradients (49 atoms, 80 k-points): 19 s on 16 vCPUs (AMD EPYC).", "r²SCAN+rVV10 single point (49 atoms, 80 k-points): 29 s on 16 vCPUs (AMD EPYC).", "Together these used 13 vCPU-minutes."]}}